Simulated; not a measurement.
{"formula": "Na3MnSc2Se6", "space_group": "C2/m", "property": "magnetic ground state among collinear orders", "method": {"name": "r²SCAN", "program": "dft", "known_error": "On metals of V to Ni other than oxides and halides in our tests, it told rightly whether a magnet has a net moment or is an antiferromagnet in 82 of 96, made strong magnets' net moments 14% too large on average, and gave moments to 13 of 22 that have no magnetic order. Its competing phases and elements may have used any of our builds. Put on one zero, their energies agreed within 0.13 meV per atom in nine of ten, but about one magnetic run in fifty ended in another state."}, "notes": ["The moments are spins alone, and a site's is that within a sphere whose radius is about 0.4 of its atom's shortest bond.", "A label such as Se1 counts that element's sites, in the structure's order.", "The polarisation is averaged over about 0.1 eV.", "r²SCAN can give a metal moments that are too large, or that the real one lacks, and can choose the wrong order."], "caution": "Some of these results are doubtful; see the notes after them.", "values": {"magnetic_order": "ferromagnetic", "kind_of_order_is_decided_in_this_method": true, "net_moment_μB_per_formula_unit": 4.0, "magnetisation_T": 0.17, "site_moments_μB": {"Mn": 3.93, "Se1": -0.07}, "spin_polarisation_at_fermi_level_percent": 100, "whole_band_gap_of_the_insulating_spin_eV": 1.64, "list_of_orders": [{"order": "parallel spins", "energy_meV_per_magnetic_atom": 0}, {"order": "spins opposed in none of the Mn–Mn pairs at 6.68 Å, none at 6.76 Å and all at 7.21 Å", "energy_meV_per_magnetic_atom": 6.4}, {"order": "spins opposed in none of the Mn–Mn pairs at 6.68 Å, all at 6.76 Å and all at 7.21 Å", "energy_meV_per_magnetic_atom": 7.4}, {"order": "spins opposed in half of the Mn–Mn pairs at 6.68 Å, 3/4 at 6.76 Å and none at 7.21 Å", "energy_meV_per_magnetic_atom": 8.0}, {"order": "spins opposed in all of the Mn–Mn pairs at 6.68 Å, half at 6.76 Å and none at 7.21 Å", "energy_meV_per_magnetic_atom": 8.0}]}, "structure": {"cell": {"a": 6.684, "b": 11.748, "c": 7.21, "beta": 107.55}, "sites": [["Na", "2a", 0, 0, 0], ["Na", "4g", 0, 0.3325, 0], ["Mn", "2d", 0, 0.5, 0.5], ["Sc", "4h", 0, 0.1689, 0.5], ["Se", "4i", 0.2525, 0, 0.7088], ["Se", "8j", 0.2395, 0.3363, 0.7201]], "relaxed_in": "r²SCAN", "starting_structure": "a calculated one from the Alexandria database"}, "ground_state": {"method": "r²SCAN", "program": "dft", "energy_above_hull_meV_per_atom": 23}, "notes_on_the_results": {"notes": ["By their coarse meshes of k-points, the list's energies can be several meV off.", "This is the lowest state found from seven collinear starts. The list's distances and energies, per Mn, are from rougher runs with fewer k-points, on the structure relaxed from parallel spins. With the two compared states relaxed and with the full k-points, the best other state lies 5.2 meV per Mn higher. The list leaves out further states, from +8.8 up.", "It is a half-metal, with its gap in the minority spin.", "The ground state's bands, in r²SCAN, touch or overlap only slightly, and that functional can close a real gap."]}}